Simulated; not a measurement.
{"formula": "RbUH2Br8", "space_group": "P-1", "property": "band gap", "method": {"name": "HSE06, without phonons or spin–orbit coupling", "program": "dft", "known_error": "We have no test on such magnets, and in our tests on four magnetic dioxides of actinides HSE06 missed the measured gap by 0.3 eV on average."}, "notes": ["Spin–orbit coupling, which is left out, splits a partly filled f shell, and may change this gap markedly.", "Coordinates of k are in the reciprocal axes of the conventional cell.", "The remaining notes are on the crystal's structure and ground state.", "A partly filled 5f shell has several states in r²SCAN, and a calculation can end in one that is up to 0.1 eV per atom above the lowest, with another gap and another ranking of the magnetic orders.", "The ground state's moments on uranium are the spins alone, without the orbital moments that spin–orbit coupling brings. The real moments on uranium, and their order, may be quite different, or they may vanish.", "r²SCAN puts the filled 5f levels of uranium too high and the empty ones too low, so the real gap may be much wider than r²SCAN's, as it was by 1.5 to 2 eV in our tests of three dioxides.", "r²SCAN+rVV10 can choose the wrong magnetic order, or give one to a crystal that really has none."], "caution": "The crystal's structure or ground state is in some doubt; see the notes after the results.", "values": {"band_gap_eV": 2.81, "gap_type": "direct", "valence_top_at": "zone-boundary point k = (0.5, 0, 0)", "conduction_bottom_at": "zone-boundary point k = (0.5, 0, 0)", "least_direct_gap_eV": 2.81, "band_gap_with_spin_orbit_eV": null}, "structure": {"cell": {"a": 6.761, "b": 6.618, "c": 9.464, "alpha": 80.44, "beta": 75.22, "gamma": 78.32}, "sites": [["Rb", "1a", 0, 0, 0], ["U", "1b", 0, 0, 0.5], ["H", "2i", 0.2897, 0.5538, 0.7293], ["Br", "2i", 0.2571, 0.09, 0.6459], ["Br", "2i", 0.2444, 0.6321, 0.4646], ["Br", "2i", 0.2254, 0.1655, 0.2437], ["Br", "2i", 0.2967, 0.4973, 0.8818]], "relaxed_in": "r²SCAN+rVV10", "starting_structure": "a calculated one from the Alexandria database"}, "ground_state": {"method": "r²SCAN+rVV10", "program": "dft", "energy_above_hull_meV_per_atom": 22, "band_gap_eV": 1.57, "band_gap_with_spin_orbit_eV": 1.35, "magnetic_order": "ferromagnetic", "kind_of_order_is_decided_in_this_method": false}, "notes_on_the_results": {"notes": ["Both edges belong to the majority spin.", "The conduction bands are as low at the zone-boundary point k = (0.5, 0, 0.5), to within 0.01 eV.", "HSE06 with spin–orbit coupling isn't set up here for magnets. The change that the coupling makes in r²SCAN+rVV10 would leave a gap of 2.59 eV, but what it does to this partly filled shell there needn't hold in HSE06.", "The remaining notes are on the crystal's structure and ground state.", "The crystal's relaxation moved far from the starting structure.", "The magnetic order is undecided, since the lowest states are too close to rank with confidence."]}, "run_times": {"this_property": ["HSE06 single point with band energies, 2 runs (12 atoms, 18 k-points, bands at 7 k-points, spin-polarised): 4.0 to 4.9 min each on 16 vCPUs.", "PBEsol+U single point, 2 runs (12 atoms, 8 k-points, spin-polarised): 18 to 27 s each on 4 vCPUs (Intel Xeon).", "PBEsol+U search for the lowest filling of the orbitals (12 atoms, 8 k-points, spin-polarised, light settings): 2.7 min on 4 vCPUs (Intel Xeon).", "Together these used 2.6 vCPU-hours."]}}